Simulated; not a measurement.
{"formula": "La8Au2Al", "space_group": "Imm2", "property": "relaxed structure and formation energy", "method": {"name": "r²SCAN", "program": "our DFT code", "known_error": "On alloys and other crystals with few anions or none in our tests, it missed measured formation enthalpies by 0.05 eV per atom and volumes by 1.5% on average. Its competing phases and elements may have used any of our builds. Put on one zero, their energies agreed within 0.13 meV per atom in nine of ten, but about one magnetic run in fifty ended in another state."}, "notes": ["The values with spin–orbit coupling rest on a further run, with no atom moved. All the others leave it out. In our tests on six compounds, our DFT code and VASP differed by 0.01 eV per atom on average in the coupling's effect on the formation energy.", "The hull is built from a list of measured and predicted phases of these elements, in the same method. Most of those were relaxed by a learned potential and then loosely by DFT, which in a few left the potential's cell as it was.", "In our tests the cohesive energies of 22 transition metals missed by 0.4 eV per atom on average, and a compound carries its elements' errors in proportion.", "The states at the Fermi level are averaged over about 0.1 eV.", "A label such as La1 counts that element's sites, in the structure's order.", "The formation energy is relative to double hcp La, fcc Au and fcc Al.", "Our list of phases has no other structure of this formula, so none was compared."], "values": {"formation_energy_eV_per_atom": -0.392, "energy_above_hull_meV_per_atom": 47, "cohesive_energy_eV_per_atom": 4.2, "band_gap_eV": 0.0, "states_at_fermi_level_per_eV_per_atom": 0.97, "unenhanced_sommerfeld_coefficient_mJ_per_K2_per_mol_of_atoms": 2.29, "density_g_per_cm3": 7.33, "volume_Å3_per_atom": 31.55, "magnetic_order": "none", "formation_energy_with_spin_orbit_eV_per_atom": -0.404, "band_gap_with_spin_orbit_eV": 0.0, "states_at_fermi_level_with_spin_orbit_per_eV_per_atom": 0.98, "dimensions_of_bonding": 3, "is_polar": true, "nearest_neighbours_Å": {"La–Au": 3.05, "La–La": 3.23, "La–Al": 3.24}, "neighbours": {"La1": "10 La (2 at 3.23 and 8 at 3.78 to 4.10 Å), 2 Al at 3.24 and 3.74 Å and 4 Au at 4.08 Å", "La2": "2 Au at 3.05 Å, 4 La (2 at 3.23 and 2 at 3.70 Å) and 2 Al at 3.32 Å", "La3": "3 Au (2 at 3.20 and 1 at 3.67 Å), 9 La at 3.25 to 4.20 Å and 1 Al at 3.29 Å", "La4": "3 Au (1 at 3.15 and 2 at 3.20 Å) and 8 La at 3.25 to 4.02 Å", "La5": "1 Au at 3.10 Å, 2 Al at 3.48 Å and 9 La at 3.61 to 3.99 Å", "Au": "8 La (7 at 3.05 to 3.20 and 1 at 3.67 Å)", "Al": "10 La at 3.24 to 3.74 Å"}, "lowest_mixture_of_other_formulas": [{"formula": "La2Au", "space_group": "Pnma", "share_of_atoms": 0.545, "formation_energy_eV_per_atom": -0.632, "structure_is_from": "the Materials Project"}, {"formula": "La3Al", "space_group": "P6_3/mmc", "share_of_atoms": 0.364, "formation_energy_eV_per_atom": -0.259, "structure_is_from": "the Materials Project"}, {"formula": "La", "share_of_atoms": 0.091}], "energy_above_that_mixture_meV_per_atom": 47}, "structure": {"cell": {"a": 5.367, "b": 18.519, "c": 6.983}, "sites": [["La", "2a", 0, 0, 0], ["La", "2b", 0, 0.5, 0.2428], ["La", "4d", 0, 0.1679, 0.6174], ["La", "4d", 0, 0.2157, 0.0649], ["La", "4d", 0, 0.4024, 0.7798], ["Au", "4d", 0, 0.342, 0.3663], ["Al", "2a", 0, 0, 0.4641]], "relaxed_in": "r²SCAN", "before_relaxation": {"source": "a calculated one from the Alexandria database", "space_group": "Cm", "cell": {"a": 19.196, "b": 5.257, "c": 7.138, "beta": 106.39}, "sites": [["La", "2a", 0, 0, 0], ["La", "2a", 0.0375, 0, 0.549], ["La", "2a", 0.2194, 0, 0.0716], ["La", "2a", 0.3606, 0, 0.7929], ["La", "2a", 0.4287, 0, 0.319], ["La", "2a", 0.611, 0, 0.2478], ["La", "2a", 0.692, 0, 0.7636], ["La", "2a", 0.8108, 0, 0.4483], ["Au", "2a", 0.5288, 0, 0.7841], ["Au", "2a", 0.8478, 0, 0.0568], ["Al", "2a", 0.2004, 0, 0.4996]]}}, "notes_on_the_results": {"notes": ["DFT reaches this structure both by itself and after a learned potential has taken the relaxation's first steps. No distortion of lower symmetry was looked for, except any that an order of spins or orbitals brings, so the crystal may be unstable against one.", "The crystal's relaxation began in space group Cm with 11 atoms in the primitive cell, and ended within 0.03 Å of the higher symmetry of space group Imm2.", "No lower state came from starting with parallel or opposed spins."]}, "run_times": {"relaxation_and_ground_state": ["The learned potential PET-MAD, first guess at the structure, which DFT may not use (11 atoms): 14 s on 4 vCPUs (AMD EPYC).", "Our DFT code, r²SCAN single point, 5 runs (11 atoms): from 27 s (120 k-points, light settings) to 86 s (36 k-points, spin-polarised) on 4 vCPUs (AMD EPYC), summing to 4.1 min.", "Our DFT code, r²SCAN single point, 16 runs (spin-polarised, light settings): from 22 s (11 atoms, 120 k-points) to 91 s (22 atoms, 60 k-points) on 16 vCPUs (AMD EPYC), summing to 10 min.", "Our DFT code, r²SCAN relaxation, 8 runs (11 atoms): from 40 s (243 k-points, 4 steps) to 3.7 min (120 k-points, spin-polarised, 14 steps) on 16 vCPUs (AMD EPYC), summing to 14 min.", "Our DFT code, r²SCAN single point with band energies (11 atoms, 144 k-points, bands at 164 k-points): 42 s on 16 vCPUs (AMD EPYC).", "Our DFT code, r²SCAN single point with density of states (11 atoms, 64 k-points, 512-point k-mesh for the density of states): 36 s on 16 vCPUs (AMD EPYC).", "Our DFT code, r²SCAN+SOC single point with density of states (11 atoms, 64 k-points, 512-point k-mesh for the density of states): 2.0 min on 16 vCPUs (AMD EPYC).", "Together these used 7.7 vCPU-hours."]}}